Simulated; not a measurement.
{"formula": "NbSeCl3", "space_group": "P2/c", "property": "point defect", "of": {"defect": "Cl vacancy", "site": ["Cl", "4g", 0.3612, 0.2905, 0.0673]}, "method": {"name": "r²SCAN+rVV10 supercell at one k-point, searched from several starting structures in PBEsol, corrected for its size, and set against HSE06's band edges", "program": "VASP 6.6.1, with our DFT code for the band edges and the permittivity, and pydefect 0.10.1 for the correction", "known_error": "Seven anion vacancies' levels were 0.6 eV from measured ones on average; formation energies were 0.5 eV off for Schottky and Frenkel pairs, nearly all in halides, and a like calculation of neutral oxygen vacancies was 0.8 eV off."}, "notes": ["Charges from +3 to −1 were calculated, in a supercell of 80 atoms whose images lie 13.4 Å apart. There, at one mean-value k-point, away from Γ, VASP relaxed nine defect structures with PBEsol, and then, with r²SCAN+rVV10, the best at each charge that the defect held. A relaxation stops, often at its first step in the second functional, once it is predicted to gain under 4 meV more in the first or 8 meV in the second, and that gain is counted. One that runs out of steps may have up to 50 meV left. The size correction (after Kumagai and Oba) uses a static permittivity of 4.6 to 8.7 by axis. Of three sites it is on the one that is lowest at a charge of +1, by 0.41 and 0.57 eV in PBEsol. Its other charges were started only there, and on another site its levels may differ.", "Cl₂ is taken as no richer than at 1000 K and 1 bar, and all else is at 0 K."], "caution": "Some of these results are doubtful; see the notes after them.", "structure": {"cell": {"a": 6.255, "b": 6.715, "c": 11.932, "beta": 98.67}, "sites": [["Nb", "4g", 0.0732, 0.145, 0.1459], ["Se", "4g", 0.1719, 0.429, 0.3016], ["Cl", "4g", 0.1563, 0.1793, 0.5446], ["Cl", "4g", 0.2508, 0.0507, 0.8046], ["Cl", "4g", 0.3612, 0.2905, 0.0673]], "relaxed_in": "r²SCAN+rVV10", "starting_structure": "a measured one from the Crystallography Open Database"}, "values": {"host_band_gap_eV": 1.81, "stable_charges": [1, 0], "transition_levels": [{"charges": "+1/0", "above_valence_band_eV": 0.76, "below_conduction_band_eV": 1.06}], "formation_energy_with_fermi_level_at_valence_band_top_eV": {"+1": 0.79, "0": 1.54, "-1": 4.33}, "formation_energy_with_fermi_level_in_mid_gap_eV": 1.54, "growth_for_these_energies": {"favours_the_defect": "most", "chemical_potentials_from_elements_at_0_K_eV": {"Cl": -1.39}, "in_equilibrium_with": ["solid NbSe₂Cl₂ from the Materials Project", "solid Nb₃SeCl₇ (structure by analogy)"]}, "opposite_growth": {"chemical_potentials_from_elements_at_0_K_eV": {"Cl": -1.29}, "in_equilibrium_with": ["solid NbCl₅ from the Materials Project", "solid NbSe₂Cl₂ from the Materials Project"], "adds_to_formation_energy_eV": 0.09}, "unpaired_electrons": {"+1": 0, "0": 1}, "capture_of_a_carrier": {"charge_before": 1, "captures": "electron", "zero_phonon_line_eV": 1.06, "relaxation_energy_eV": 0.25, "mean_phonon_energy_meV": 30, "huang_rhys_factor": 8.3, "classical_barrier_to_nonradiative_capture_eV": 0.64, "emission_peak_if_radiative_eV": 0.8, "emission_width_at_300_K_eV": 0.28}}, "ground_state": {"method": "r²SCAN+rVV10", "program": "our DFT code", "energy_above_hull_meV_per_atom": 0, "magnetic_order": "none"}, "notes_on_the_results": {"notes": ["Aligned by the mean electrostatic potential, HSE06's valence-band top lies 0.41 eV below r²SCAN+rVV10's, and its conduction-band bottom 0.40 eV above r²SCAN+rVV10's, whose gap is 1.00 eV with the supercell's settings. Unless it is said below, a deep level stays put while those edges move, so its depth changes by that edge's shift.", "At a charge of +1, its nearest Nb (at first 2.36 Å away) moves about 0.35 Å outwards. At a charge of 0, with one unpaired electron and 82% of the atoms' spin on one Nb, its nearest Nb (at first 2.36 Å away) moves about 0.3 Å outwards.", "At a charge of +1 the defect can capture an electron from the conduction-band bottom, which frees 1.06 eV. The atoms then move, by 1.9 amu^½ Å in mass-weighted distance, and give 0.25 eV to phonons, so the emission peaks at 0.80 eV. Of that relaxation, 0.08 eV is the correction for the cell's size, mostly for the ions' polarisation beyond it. The motion and its forces are only those within the cell. By the forces that set off that motion, the phonons' mean energy is 30 meV, and so the Huang–Rhys factor is 8.3. That makes the band 0.21 eV wide at half its height in the cold, and 0.28 eV at 300 K. The two states' parabolas cross 0.64 eV up, which is the classical barrier to capture without light. Any error in HSE06's gap passes into these energies. Stiff modes rule the phonons' mean energy, so the Huang–Rhys factor is a lower bound. In our tests in GaN, this method's emission peaks were 0.15 to 0.9 eV too low.", "At a charge of −1, where it isn't stable, the last carriers may be the band's own, which only so small a cell holds near the defect.", "The remaining notes are on the crystal's structure and ground state.", "At its size, the gap in r²SCAN+rVV10 is typically 20 to 40% too narrow, by our tests, and can be under half the real one."]}, "run_times": {"this_property": ["Our DFT code, r²SCAN single point (20 atoms, 24 k-points): 12 s on 4 vCPUs (AMD EPYC).", "Our DFT code, r²SCAN single point (20 atoms, 90 k-points): 11 s on 16 vCPUs (AMD EPYC).", "Our DFT code, r²SCAN single point with band energies, 2 runs (20 atoms, 24 k-points): 15 s (bands at 33 k-points) and 19 s (bands at 76 k-points) on 16 vCPUs (AMD EPYC).", "Our DFT code, r²SCAN single point with band energies (20 atoms, 24 k-points, bands at 8 k-points): 16 s on 4 vCPUs (AMD EPYC).", "Our DFT code, HSE06 single point with band energies (20 atoms, 36 k-points, bands at 2 k-points): 4.6 min on 32 vCPUs (AMD EPYC).", "Our DFT code, r²SCAN single point with band energies (20 atoms, 50 k-points, bands at 4 k-points): 8 s on 16 vCPUs (AMD EPYC).", "Our DFT code, r²SCAN DFPT Γ-point phonons, permittivity and Born charges with their ground state (20 atoms, 48 k-points, further k-points of its own for the field's response): 2.5 min on 16 vCPUs (AMD EPYC).", "pydefect, finite-size charge corrections, 10 runs: 2 to 3 s each on 4 vCPUs (AMD EPYC), summing to 27 s.", "Its runs, timed or not, include those on the perfect crystal, and any on an element, but not those behind its hull of competing phases."]}}